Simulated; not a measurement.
{"material": "amorphous SiO₂/largely crystalline HfO₂ with an oxide layer of 75% B and 25% P", "family": "dipole layers between amorphous silica and largely crystalline hafnia", "design": {"dopant": "P", "codopant": "B", "share": 75}, "added_cations_1e14_per_cm2": {"B": 5.44, "P": 1.81}, "method": "Learned potentials made this structure. NEP89 quenched the two films, and PET-MAD relaxed them, and then, with every mass set to 25 u, melted the middle of the stack at 5000 K, held it at 3200 K for 4.5 ps, cooled it to 1400 K in 9 ps and then to 100 K, and relaxed it. r²SCAN at 500 eV (PAW, Γ point, dipole correction) then relaxed it for up to 12 steps, towards 0.12 eV/Å. Atoms tagged 0 stayed where the potentials put them, and those tagged 2 moved as one body. The undoped stacks' and crystalline oxides' values were calculated beforehand in the DFT code, with the same PAW files. A threshold shift is the vacuum step of a blank, which is the same stack with a layer of HfO₂, less this stack's. In trials with P alone, no chain of bonds joined the silica to the hafnia in 3 of 16 cells. The shift of such a cell is that of two separate faces with the oxide between them, and not of a bonded gate stack.", "check_against_measurements": "This method missed its check: for six elements, differences between mean shifts were 0.32 V off, where 0.25 was allowed and predicting no change gives 0.44. That supports a large change's direction, and not its size. The other quantities are unchecked. No measured shift was compared for B. No measured shift was compared for P.", "limits": "There is no silicon channel, gate metal or fixed charge, and the layer was put at the interface by hand. The potentials have no explicit long-range electrostatics. PET-MAD's energies favour large dipoles more than r²SCAN's do, so it probably exaggerates differences between layers. The slab's free faces can set its gap. The melt's height is fixed by an assumed volume for each oxide, which the added thickness mostly repeats.", "note": "This is one small glass. Its step scatters from glass to glass by 0.6 to 1.2 V, depending on the layer, so only the mean of many is a prediction. A state's shares are as the DFT code divides it among the atoms, and another division would give other shares.", "zero_of_the_shifts": "The blank only adds HfO₂ to HfO₂, which should shift nothing, yet its vacuum step lies 0.26 ± 0.05 V from that of the stack with no layer, for an unknown cause. So the zero of these shifts is unsure by about that much, and those from the blank were mostly more negative than the measured ones.", "threshold_shift_of_all_cells_V": {"mean": -0.31, "standard_error": 0.099, "cells": 124, "mean_from_the_stack_with_no_layer": -0.061}, "r2SCAN": {"vacuum_step_hafnia_less_silica_eV": -2.456, "slab_gap_eV": 3.959, "highest_filled_state_shares": {"O": 0.96, "Si": 0.04, "Hf": 0.0, "B": 0.01, "P": 0.0}, "lowest_empty_state_shares": {"O": 0.39, "Si": 0.0, "Hf": 0.61, "B": 0.0, "P": 0.0}, "threshold_shift_V": 1.722, "largest_force_left_eV_per_angstrom": 0.115, "dopants": {"B": {"effective_coordination_number": 2.98, "oxygen_bond_angstrom": 1.372, "share_of_its_oxygens_on_Si": 0.29, "share_of_its_oxygens_on_Hf": 0.43}, "P": {"effective_coordination_number": 3.82, "oxygen_bond_angstrom": 1.538, "share_of_its_oxygens_on_Si": 0.0, "share_of_its_oxygens_on_Hf": 0.88}}, "Si_O_Si_bridges": 46, "oxygens_on_one_Si": 4, "O_O_bonds": 0}, "structure_from_the_learned_potentials": {"cell_angstrom": [10.5, 10.5, 29.0], "elements": "O O Si O O O O O O O Si O O O Si Si O O Si Si O O Si Si O O Si O Si Si O Si Si Si Si Si O Si Si O Si O Si O O O O O Si O O O O O O Si O O O O O O O Si O O Si O O O O O O Hf Hf Hf O O O Hf O O O O O Hf O O O Hf Hf Hf O O O Hf O O O O O Hf O O O O O O O Hf O O O O Hf O Hf O O Hf Hf O O O Hf O O O O O Hf O Hf Hf Hf Hf O Hf O O O Hf O Hf O O B O O B B B O O B P O P O O O O B O O O", "tags": "1010001011010010111101101000001110001111111110101111000010000010000101112211222121112211111212222121121221212212111112122111222222211112111222211111111111111111111111", "positions_angstrom": [[8.561, 8.89, 9.966], [10.096, 2.97, 6.049], [1.28, 9.59, 11.234], [10.276, 7.886, 8.172], [8.275, 9.634, 7.528], [0.673, 5.413, 7.29], [8.363, 4.904, 10.298], [6.567, 9.819, 5.384], [1.17, 6.364, 9.74], [1.468, 0.463, 12.072], [7.968, 6.648, 6.398], [6.036, 6.282, 12.857], [10.433, 0.871, 7.593], [6.603, 4.826, 8.39], [6.529, 7.506, 11.886], [10.237, 1.318, 6.038], [3.118, 1.486, 13.488], [8.047, 1.69, 12.807], [6.937, 2.438, 11.94], [2.296, 5.536, 10.553], [8.426, 7.992, 5.542], [3.26, 2.303, 11.05], [5.625, 4.769, 12.423], [3.906, 7.888, 7.948], [3.558, 6.483, 10.949], [9.047, 0.356, 5.414], [1.273, 0.52, 8.424], [5.052, 3.951, 6.568], [8.095, 9.594, 5.916], [8.754, 8.41, 8.48], [5.627, 4.663, 10.776], [3.91, 8.07, 10.929], [3.054, 2.769, 9.549], [2.573, 0.771, 5.884], [4.541, 2.48, 7.019], [5.128, 10.182, 6.049], [2.656, 8.833, 11.532], [9.549, 1.629, 12.22], [9.067, 9.059, 11.48], [7.875, 8.341, 12.348], [6.836, 5.343, 9.916], [5.228, 8.469, 11.778], [4.027, 2.354, 12.451], [2.762, 4.357, 9.554], [9.392, 3.718, 14.869], [2.347, 10.496, 7.32], [6.908, 3.853, 12.756], [4.578, 6.407, 7.799], [8.884, 3.401, 9.937], [7.495, 2.539, 10.359], [6.759, 6.899, 10.383], [5.5, 1.717, 12.124], [7.896, 7.128, 7.967], [5.435, 1.147, 6.731], [3.135, 2.264, 6.223], [9.962, 4.317, 7.011], [9.426, 0.122, 11.656], [4.354, 2.448, 8.625], [2.32, 7.533, 7.709], [6.473, 6.124, 6.041], [8.878, 5.3, 6.288], [1.109, 0.936, 5.204], [4.135, 8.528, 9.397], [0.96, 6.769, 8.184], [9.624, 3.639, 8.458], [4.681, 8.892, 6.934], [5.628, 5.337, 7.191], [1.79, 1.953, 8.972], [3.78, 10.468, 5.125], [0.095, 8.516, 11.663], [9.912, 2.673, 10.984], [1.094, 9.99, 9.656], [5.85, 5.644, 21.865], [7.105, 2.142, 23.446], [8.602, 4.137, 18.032], [6.226, 1.881, 19.879], [8.573, 5.646, 22.051], [5.851, 2.142, 21.864], [5.813, 0.393, 23.821], [0.341, 9.757, 15.851], [5.811, 7.399, 23.82], [1.951, 7.319, 19.606], [2.892, 4.478, 16.881], [9.849, 2.626, 18.038], [0.558, 3.894, 23.812], [9.689, 7.394, 22.339], [1.301, 6.453, 13.689], [7.812, 8.92, 18.494], [10.093, 5.656, 18.137], [3.649, 8.097, 18.616], [7.324, 9.838, 16.669], [7.107, 9.141, 23.446], [7.141, 3.721, 19.479], [3.325, 2.145, 22.06], [5.853, 9.139, 21.862], [9.687, 3.894, 22.338], [0.559, 0.394, 23.813], [7.508, 6.134, 18.703], [8.575, 9.143, 22.052], [4.648, 3.769, 20.194], [9.567, 6.003, 14.269], [4.437, 7.397, 22.35], [4.837, 0.398, 20.202], [8.254, 7.392, 23.869], [2.999, 3.894, 23.872], [4.954, 7.414, 20.088], [5.811, 3.896, 23.821], [1.063, 4.112, 14.003], [8.252, 3.894, 23.864], [1.85, 9.143, 23.446], [9.829, 3.99, 20.236], [0.557, 7.394, 23.813], [9.029, 10.475, 15.992], [5.21, 9.203, 18.078], [5.993, 5.44, 19.724], [1.615, 0.291, 17.026], [0.416, 2.32, 19.633], [0.601, 5.638, 21.856], [4.646, 5.352, 18.186], [1.851, 5.642, 23.445], [7.106, 5.644, 23.446], [7.676, 8.036, 16.075], [2.428, 9.756, 18.965], [3.284, 7.008, 16.986], [9.688, 0.395, 22.34], [3.323, 9.147, 22.06], [2.998, 0.395, 23.875], [3.323, 5.646, 22.059], [0.598, 2.142, 21.858], [8.254, 0.393, 23.867], [4.439, 0.395, 22.351], [10.375, 0.386, 20.065], [8.768, 7.275, 17.516], [0.51, 8.985, 19.635], [6.315, 9.389, 19.811], [4.439, 3.896, 22.349], [9.885, 7.395, 20.236], [3.427, 3.461, 18.557], [1.825, 4.037, 19.578], [0.6, 9.139, 21.858], [8.571, 2.143, 22.052], [1.852, 2.144, 23.444], [2.997, 7.394, 23.873], [0.661, 5.723, 19.771], [7.064, 1.1, 18.048], [10.464, 2.098, 13.474], [1.352, 5.171, 13.189], [4.299, 3.928, 12.911], [7.136, 3.222, 16.731], [9.132, 5.049, 15.146], [0.178, 6.818, 14.396], [2.183, 0.413, 18.202], [7.408, 0.434, 20.423], [0.146, 7.892, 15.206], [2.014, 0.641, 13.347], [3.953, 5.619, 16.708], [2.324, 1.674, 18.8], [6.321, 1.978, 16.963], [1.458, 10.451, 14.367], [8.532, 5.386, 16.321], [6.104, 0.974, 15.847], [4.861, 5.548, 15.577], [10.462, 3.316, 14.109], [1.665, 4.921, 11.894], [5.032, 2.34, 17.807], [10.403, 8.624, 17.762]]}, "structure_after_r2SCAN": {"cell_angstrom": [10.5, 10.5, 29.0], "elements": "O O Si O O O O O O O Si O O O Si Si O O Si Si O O Si Si O O Si O Si Si O Si Si Si Si Si O Si Si O Si O Si O O O O O Si O O O O O O Si O O O O O O O Si O O Si O O O O O O Hf Hf Hf O O O Hf O O O O O Hf O O O Hf Hf Hf O O O Hf O O O O O Hf O O O O O O O Hf O O O O Hf O Hf O O Hf Hf O O O Hf O O O O O Hf O Hf Hf Hf Hf O Hf O O O Hf O Hf O O B O O B B B O O B P O P O O O O B O O O", "tags": "1010001011010010111101101000001110001111111110101111000010000010000101112211222121112211111212222121121221212212111112122111222222211112111222211111111111111111111111", "positions_angstrom": [[8.608, 8.928, 9.962], [10.096, 2.97, 6.049], [1.343, 9.56, 11.221], [10.276, 7.886, 8.172], [8.275, 9.634, 7.528], [0.673, 5.413, 7.29], [8.416, 4.949, 10.281], [6.567, 9.819, 5.384], [1.185, 6.377, 9.746], [1.67, 0.41, 12.059], [7.968, 6.648, 6.398], [6.129, 6.336, 12.852], [10.433, 0.871, 7.593], [6.603, 4.826, 8.39], [6.585, 7.554, 11.858], [10.237, 1.318, 6.038], [3.306, 1.502, 13.461], [8.192, 1.737, 12.821], [7.07, 2.483, 11.962], [2.343, 5.551, 10.511], [8.426, 7.992, 5.542], [3.355, 2.41, 11.069], [5.759, 4.809, 12.442], [3.906, 7.888, 7.948], [3.655, 6.45, 10.854], [9.047, 0.356, 5.414], [1.273, 0.52, 8.424], [5.052, 3.951, 6.568], [8.095, 9.594, 5.916], [8.754, 8.41, 8.48], [5.721, 4.681, 10.805], [3.958, 8.044, 10.893], [3.067, 2.779, 9.55], [2.573, 0.771, 5.884], [4.541, 2.48, 7.019], [5.128, 10.182, 6.049], [2.665, 8.714, 11.513], [9.677, 1.67, 12.196], [9.128, 9.107, 11.466], [7.912, 8.414, 12.326], [6.886, 5.371, 9.897], [5.26, 8.479, 11.753], [4.161, 2.428, 12.441], [2.741, 4.358, 9.504], [9.696, 3.782, 14.676], [2.347, 10.496, 7.32], [7.044, 3.898, 12.772], [4.578, 6.407, 7.799], [8.943, 3.442, 9.945], [7.585, 2.562, 10.376], [6.804, 6.932, 10.365], [5.625, 1.78, 12.127], [7.896, 7.128, 7.967], [5.435, 1.147, 6.731], [3.135, 2.264, 6.223], [9.962, 4.317, 7.011], [9.544, 0.17, 11.612], [4.354, 2.448, 8.625], [2.32, 7.533, 7.709], [6.473, 6.124, 6.041], [8.878, 5.3, 6.288], [1.109, 0.936, 5.204], [4.158, 8.556, 9.382], [0.96, 6.769, 8.184], [9.624, 3.639, 8.458], [4.681, 8.892, 6.934], [5.628, 5.337, 7.191], [1.802, 1.926, 9.032], [3.78, 10.468, 5.125], [0.134, 8.533, 11.696], [10.0, 2.753, 10.991], [1.117, 9.971, 9.652], [7.133, 5.596, 22.018], [8.388, 2.094, 23.599], [9.805, 4.098, 18.206], [7.439, 1.847, 20.018], [9.856, 5.598, 22.204], [7.134, 2.094, 22.017], [7.096, 0.345, 23.974], [1.268, 9.644, 16.041], [7.094, 7.35, 23.974], [3.2, 7.266, 19.708], [4.113, 4.474, 17.036], [11.061, 2.584, 18.188], [1.841, 3.846, 23.966], [10.972, 7.346, 22.492], [1.896, 6.353, 13.878], [8.987, 8.818, 18.639], [11.296, 5.612, 18.268], [4.874, 8.078, 18.754], [8.231, 9.663, 16.863], [8.39, 9.092, 23.599], [8.379, 3.669, 19.674], [4.608, 2.097, 22.214], [7.136, 9.091, 22.016], [10.971, 3.846, 22.491], [1.842, 0.345, 23.966], [8.749, 6.067, 18.871], [9.858, 9.095, 22.206], [5.875, 3.711, 20.337], [10.121, 6.083, 14.322], [5.72, 7.349, 22.504], [6.069, 0.343, 20.356], [9.538, 7.344, 24.022], [4.283, 3.846, 24.026], [6.182, 7.382, 20.222], [7.095, 3.848, 23.974], [1.439, 4.009, 13.989], [9.535, 3.846, 24.018], [3.133, 9.095, 23.599], [11.079, 3.954, 20.388], [1.841, 7.346, 23.966], [9.989, 10.318, 16.246], [6.436, 9.198, 18.198], [7.234, 5.39, 19.864], [2.701, 0.212, 17.033], [1.653, 2.28, 19.753], [1.884, 5.59, 22.01], [5.936, 5.249, 18.294], [3.134, 5.594, 23.598], [8.39, 5.596, 23.599], [8.596, 7.878, 16.279], [3.619, 9.73, 18.974], [4.623, 6.978, 17.128], [10.971, 0.347, 22.493], [4.606, 9.098, 22.213], [4.282, 0.346, 24.028], [4.607, 5.598, 22.212], [1.881, 2.094, 22.012], [9.537, 0.344, 24.021], [5.722, 0.347, 22.505], [11.639, 0.347, 20.223], [9.953, 7.227, 17.557], [1.759, 8.945, 19.778], [7.577, 9.364, 19.98], [5.722, 3.848, 22.502], [11.163, 7.345, 20.412], [4.641, 3.424, 18.68], [3.055, 3.988, 19.722], [1.883, 9.091, 22.011], [9.854, 2.095, 22.205], [3.135, 2.095, 23.598], [4.28, 7.346, 24.027], [1.87, 5.68, 19.897], [8.212, 0.984, 18.22], [10.697, 2.057, 13.397], [1.719, 5.126, 13.24], [4.432, 3.986, 12.961], [8.346, 3.115, 16.946], [9.746, 5.067, 15.162], [0.806, 6.747, 14.605], [3.315, 0.37, 18.187], [8.64, 0.403, 20.587], [0.862, 7.651, 15.636], [2.294, 0.574, 13.286], [5.226, 5.559, 16.838], [3.481, 1.638, 18.776], [7.503, 1.888, 17.136], [1.922, 10.276, 14.322], [9.626, 5.315, 16.498], [7.205, 0.926, 16.014], [6.093, 5.435, 15.682], [10.772, 3.284, 14.002], [1.758, 4.991, 11.898], [6.23, 2.28, 17.991], [11.561, 8.596, 17.971]]}, "run_times": ["melt and quench of 2 cells with the learned potential PET-MAD, 64 runs (166 atoms): 1,981 to 5,864 s each on 4 vCPUs (AMD EPYC, Intel Xeon).", "r²SCAN relaxation, 127 runs (166 atoms): 99 to 917 s each on 16 vCPUs (AMD EPYC, Intel Xeon).", "HSE06 single point, 4 runs (166 atoms): 399 to 1,049 s each on 16 vCPUs (AMD EPYC, Intel Xeon)."]}